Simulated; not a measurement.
{"formula": "Y2MgPd2", "space_group": "P4/mbm", "property": "Bader charges", "method": {"name": "r²SCAN, with Bader's analysis of the density", "program": "our DFT code", "known_error": "In our tests on over 100 crystals, our DFT code's and VASP's mean charges of an element differed by 0.01 e in the median, and by about 0.3 e at most, in perchlorates, where our DFT code's match a calculation with all the electrons."}, "notes": ["A Bader charge is not an oxidation state: in a salt it's usually smaller, and in an alloy it also counts how the atoms share the space.", "Our own script averages the atoms' charges, and gives any maximum of the density on a bond between two like atoms of a non-metal or metalloid to those atoms.", "Electrons between the atoms, as in an electride, count as an atom's unless the density has a maximum there."], "values": {"mean_charges_e": {"Y": 1.62, "Mg": 1.02, "Pd": -2.13}, "mean_basin_volumes_Å3": {"Y": 16.6, "Mg": 12.7, "Pd": 32.7}}, "structure": {"cell": {"a": 7.67, "c": 3.784}, "sites": [["Y", "4g", 0.1694, 0.6694, 0], ["Mg", "2b", 0, 0, 0.5], ["Pd", "4h", 0.3687, 0.8687, 0.5]], "relaxed_in": "r²SCAN", "starting_structure": "a calculated one from the Materials Project"}, "ground_state": {"method": "r²SCAN", "program": "our DFT code", "energy_above_hull_meV_per_atom": 2, "magnetic_order": "none"}, "run_times": {"this_property": ["Our DFT code, r²SCAN single point with Bader charges (10 atoms, 400 k-points): 23 s on 4 vCPUs (AMD EPYC)."]}}